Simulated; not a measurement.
{"material": "amorphous C₆₀H₄₀ at 1.812 g/cm³", "nominal_atomic_percent": {"C": 60.0, "H": 40.0}, "how_its_cells_were_made": "Learned potentials (NEPs) cooled 6 melts of about 140 atoms (starting temperature 4000 K) at 8.8 to 140 K/ps, at the stated density. Of several coolings of each, the amorphous one of lowest energy was annealed by the learned potential PET-MAD. The amorphous ones were 6 from NEP89. VASP, in r²SCAN+rVV10 without spin, then relaxed each glass's atoms at 0 K. Springs hindered gas molecules from forming while it was hot. The density is an input. So fast a quench leaves far more dangling bonds than a real film has, and the composition may really crystallise or unmix.", "remarks": ["Some of these results are doubtful; see the notes after them."], "cell": "Number 1 of 6. One cell's values scatter about the glass's.", "atoms_in_the_cell": {"C": 84, "H": 56}, "structure": {"method": "A learned potential's quench, last relaxed in r²SCAN+rVV10 by our DFT code.", "cubic_cell_side_angstrom": 9.92, "positions_angstrom": {"C": [[2.37, 8.52, 8.04], [3.8, 7.54, 6.43], [5.05, 0.72, 0.0], [0.98, 5.67, 0.14], [9.2, 0.33, 4.64], [7.17, 5.35, 4.18], [4.17, 9.11, 2.19], [1.51, 0.35, 3.66], [2.26, 1.61, 3.15], [7.29, 3.68, 9.59], [5.88, 5.07, 3.64], [6.08, 9.55, 4.7], [6.53, 9.53, 3.2], [2.81, 3.26, 9.86], [0.54, 4.73, 4.84], [2.14, 7.6, 9.13], [1.64, 6.78, 4.54], [5.34, 5.9, 2.62], [1.13, 5.6, 3.94], [7.38, 4.97, 0.25], [8.94, 4.36, 7.98], [2.38, 8.13, 6.55], [2.01, 2.08, 1.88], [2.82, 3.2, 1.29], [3.55, 4.09, 8.88], [3.21, 2.3, 4.0], [6.34, 2.74, 0.06], [7.84, 8.75, 3.18], [3.72, 4.0, 2.15], [4.36, 5.25, 1.83], [4.02, 3.42, 3.41], [6.66, 1.03, 2.71], [2.62, 1.23, 6.29], [5.52, 8.57, 2.5], [4.19, 9.49, 9.45], [1.2, 6.56, 9.04], [9.48, 4.13, 6.79], [3.26, 0.86, 7.51], [8.79, 5.82, 8.34], [9.12, 3.04, 5.86], [7.97, 6.37, 3.78], [3.62, 4.29, 6.35], [0.13, 6.65, 8.02], [8.03, 7.37, 0.26], [8.1, 3.33, 8.48], [9.17, 9.64, 0.6], [0.25, 0.31, 1.43], [7.41, 7.41, 3.04], [1.47, 7.11, 5.9], [6.31, 5.82, 7.51], [7.93, 2.13, 7.77], [9.3, 3.26, 3.25], [6.31, 0.52, 6.99], [0.06, 3.34, 4.6], [6.05, 1.61, 9.23], [2.68, 7.81, 0.51], [0.69, 0.62, 4.87], [0.91, 5.19, 2.54], [0.24, 1.11, 7.21], [3.13, 9.67, 8.33], [0.93, 1.48, 1.12], [0.52, 9.5, 2.73], [9.07, 9.4, 3.52], [1.21, 0.92, 6.08], [0.04, 4.17, 2.29], [7.62, 7.85, 7.21], [5.59, 3.21, 5.26], [5.17, 3.92, 4.04], [8.14, 6.03, 9.69], [8.87, 1.72, 6.62], [8.26, 0.74, 5.62], [3.45, 9.04, 0.8], [3.37, 2.06, 5.38], [4.35, 2.97, 6.07], [0.25, 5.14, 6.1], [6.93, 0.35, 5.74], [5.99, 7.28, 2.59], [1.44, 5.92, 1.42], [9.07, 8.25, 0.54], [0.6, 6.36, 6.64], [6.79, 1.34, 8.04], [7.71, 6.35, 7.32], [2.77, 4.21, 7.59], [2.31, 6.99, 1.55]], "H": [[4.37, 5.05, 6.47], [2.68, 9.82, 0.92], [3.89, 6.72, 7.13], [6.7, 8.07, 6.68], [8.95, 6.5, 4.21], [7.25, 1.61, 3.41], [0.62, 1.97, 0.2], [5.94, 8.51, 5.01], [3.8, 5.09, 9.24], [5.73, 2.95, 0.93], [4.7, 2.58, 7.01], [3.01, 4.58, 5.49], [6.07, 2.26, 5.02], [2.06, 3.38, 7.5], [6.28, 3.79, 5.87], [4.18, 0.24, 2.46], [5.08, 0.09, 4.74], [5.68, 0.22, 0.75], [0.05, 7.75, 0.87], [2.21, 7.5, 3.97], [6.26, 4.74, 7.66], [0.9, 8.5, 2.51], [2.16, 5.1, 7.66], [0.01, 0.17, 7.73], [0.3, 4.86, 9.87], [2.36, 9.02, 5.95], [4.84, 8.67, 9.11], [8.09, 3.28, 5.55], [8.24, 3.53, 3.31], [8.55, 0.35, 9.88], [4.54, 8.28, 6.69], [0.95, 2.73, 4.58], [3.47, 8.67, 2.9], [2.78, 7.14, 2.5], [2.31, 9.59, 3.97], [5.79, 6.3, 8.34], [8.44, 8.28, 6.63], [7.55, 4.68, 4.92], [7.02, 7.7, 0.48], [5.35, 0.06, 7.13], [9.71, 3.95, 1.27], [4.0, 7.16, 5.42], [4.41, 1.38, 0.58], [4.07, 1.48, 7.82], [2.23, 2.5, 9.36], [7.16, 1.08, 1.75], [7.57, 8.36, 8.17], [0.66, 1.79, 7.96], [6.8, 5.13, 1.15], [5.69, 1.52, 2.63], [5.78, 6.06, 6.6], [9.31, 2.25, 2.85], [9.75, 7.7, 8.06], [4.09, 5.73, 0.91], [8.05, 5.99, 6.36], [4.52, 3.61, 8.69]]}}, "density": {"method": "It's an input.", "g_per_cm3": 1.81}, "pressure": {"method": "The static pressure at that density, in r²SCAN+rVV10 by our DFT code.", "known_error": "It was within 1.5 GPa of VASP's in 19 films. It depends on the quench, and isn't a prediction of a deposited film's stress.", "gpa": 3.7}, "thermal_conductivity": {"method": "Calculated by the harmonic theory of Allen and Feldman, in r²SCAN+rVV10 without spin, by our plane-wave PAW DFT code. That relaxed the cell's atoms again at its volume, to 0.003 eV/Å, and found its force constants by perturbation theory, at 500 eV and the k-point (¼, ¼, ¼). They were interpolated to 4×4×4 wavevectors. The long-ranged forces of the Born charges are left out in this cell, where the filled and empty levels at that k-point, which may be a defect's, lie within 0.5 eV, and the levels there are smeared by 0.05 eV. A mode's diffusivity sums its couplings to the others by the heat flux, and we gave that sum's delta function a Gaussian's standard deviation of 2.6 meV, which is four spacings of the lower half of the modes. The modes have Bose–Einstein statistics, and the structure is frozen at every temperature. Anharmonicity, the long free paths of sound waves, any electrons' heat and a film's interfaces are left out.", "known_error": "It failed its check, and can read far too low. For 17 films of silicon nitride, silicon and carbon at room temperature, it gave a median 0.7 of the measured value, and 0.4 to 1.0 for eight in ten. It told them apart no better than one constant does. Hydrogenated silicon came out at a third of the measured value, and a bulk diamond-like carbon at under a tenth. Three carbon films read 0.8 to 1.5 at room temperature, and 0.4 to 0.9 at 100 K.", "at_300_k_w_per_m_k": 1.09, "along_x_y_and_z_at_300_k_w_per_m_k": [0.98, 1.21, 1.08], "by_temperature_w_per_m_k": {"100 K": 0.374, "150 K": 0.595, "200 K": 0.789, "250 K": 0.953, "300 K": 1.09, "400 K": 1.3, "500 K": 1.44, "600 K": 1.54}}, "notes_on_the_results": {"remarks": ["The cells together hold free molecules, which a real film might lose: 1 C2H6."]}, "run_times": ["r²SCAN+rVV10 relaxation, perturbation theory and Allen–Feldman sums in our DFT code (140 atoms): 593 s on 16 vCPUs (AMD EPYC)."]}